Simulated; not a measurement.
{"formula": "AuInTe2", "space_group": "I-42m", "property": "dielectric response", "method": {"name": "r²SCAN perturbation theory for the field, and r²SCAN+rVV10 finite displacements for the vibrations, at 0 K", "program": "dft", "known_error": "In our tests against measurements, in r²SCAN, electronic permittivities over 5, in transition metals' compounds, were typically 16% too high (12 crystals), and static ones under 20 in those compounds were 13% off (10, mostly measured at room temperature)."}, "notes": ["In our tests on crystals that have gaps under 1.5 eV and no Pb or Bi, the electronic permittivity was up to 40% off.", "The indices and the reflectance, at normal incidence, hold well below the gap and above the vibrations, and the polarisability is by Clausius and Mossotti's relation. A single permittivity is a mean over directions, and the single index and the reflectance follow from the mean electronic permittivity. The principal indices are listed lowest first, and the birefringence is their spread.", "Tensors have x along a and y in the plane of a and b, and a Born tensor is that of the atom at its site's listed position, with a row for each direction of the field.", "The listed frequencies are harmonic, at Γ and transverse, with each degenerate set given once. Stability away from Γ wasn't calculated.", "The static permittivity is for a cell that keeps its shape, so it leaves out any part from a piezoelectric strain.", "The values leave out spin–orbit coupling.", "The remaining notes are on the crystal's structure and ground state.", "The gap in r²SCAN+rVV10 is typically 20 to 30% too narrow, by our tests."], "caution": "Some of these results are doubtful; see the notes after them.", "structure": {"cell": {"a": 6.231, "c": 13.747}, "sites": [["Au", "4e", 0, 0, 0.1033], ["In", "4d", 0, 0.5, 0.25], ["Te", "8i", 0.2084, 0.2084, 0.3784]], "relaxed_in": "r²SCAN+rVV10", "starting_structure": "a calculated one from the Open Quantum Materials Database"}, "values": {"static_permittivity": 11.3, "electronic_permittivity": 8.61, "ionic_permittivity": 2.71, "refractive_index": 2.93, "principal_refractive_indices": [2.799, 2.999, 2.999], "birefringence": 0.2, "reflectance_below_the_gap": 0.242, "electronic_polarisability_Å3_per_formula_unit": 22.8, "static_permittivity_tensor": [[12.7, 0, 0], [0, 12.7, 0], [0, 0, 8.64]], "electronic_permittivity_tensor": [[8.99, 0, 0], [0, 8.99, 0], [0, 0, 7.83]], "born_charges_e": [{"site": "Au", "mean": 0.34, "tensor": [[0.35, -0.46, 0], [-0.46, 0.35, 0], [0, 0, 0.33]]}, {"site": "In", "mean": 2.62, "tensor": [[2.92, -0.66, 0], [0.66, 2.92, 0], [0, 0, 2.02]]}, {"site": "Te", "mean": -1.48, "tensor": [[-1.63, 0.65, -0.19], [0.65, -1.63, -0.19], [0.08, 0.08, -1.17]]}], "infrared_active_frequencies_cm-1": [33, 47, 47, 61, 145, 148, 157, 180, 194], "permittivity_that_each_adds": [0.62, 0.42, 0.04, 0.0, 1.15, 0.21, 0.03, 0.19, 0.03], "other_optical_frequencies_cm-1": [43, 88, 114, 118, 155, 159], "highest_polar_longitudinal_frequency_cm-1": 195}, "measured": ["Measured on AuInTe2 (amorphous): refractive index 3.8 (film, at 650 nm).", "Measured on AuInTe2 (chalcopyrite, I-42d): refractive index 3.3 (film, at 650 nm)."], "ground_state": {"method": "r²SCAN+rVV10", "program": "dft", "energy_above_hull_meV_per_atom": 8, "magnetic_order": "none"}, "notes_on_the_results": {"notes": ["The least direct gap is only 1.47 eV in r²SCAN+rVV10, whose gaps are usually too narrow, so the electronic permittivity and the figures that grow with it may be too large. In our tests r²SCAN's ε∞ was 7% above measurement in GaAs, but 29% in Cu₂O, whose band edge has d states.", "Of the 2.71 that the ions add to the mean permittivity, 1.15 comes from the vibration at 145 cm⁻¹ (kinetic energy 51% Te and 49% In), 0.62 from that at 33 cm⁻¹ (48% Au and 42% Te) and 0.42 from that at 47 cm⁻¹ (62% Au, 22% In and 16% Te). The polar vibrations' mean frequency, weighted by what each adds and taken over inverse squares, is 56 cm⁻¹.", "The lowest optical vibration's kinetic energy is 48% Au and 42% Te, and the highest one's 52% Au and 46% Te."]}, "run_times": {"this_property": ["r²SCAN+rVV10 finite-difference Γ-point phonons with their ground state (8 atoms, 75 k-points): 35 s on 16 vCPUs (AMD EPYC).", "r²SCAN DFPT permittivity and Born charges with their ground state (8 atoms, 75 k-points, further k-points of its own for the field's response): 21 s on 16 vCPUs (AMD EPYC).", "Together these used 15 vCPU-minutes."]}}